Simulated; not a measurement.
{"formula": "Y7Au2Te2", "space_group": "Imm2", "property": "orbital make-up of the electronic states", "method": {"name": "r²SCAN, with Löwdin's projections of the states", "program": "our DFT code", "known_error": "In our tests on 61 crystals, our DFT code and VASP agreed within 0.05 eV on a centre and 1 point on a share nine times in ten, but another choice of orbitals often changes a share by 10 to 60% of itself, and typically moves a centre by 0.1 eV, or by 0.3 for an early metal's d and 0.7 for a metal's p."}, "notes": ["Our DFT code projects the states on free atoms' orbitals, made orthogonal by Löwdin's method, and our own script averages over energy, so counts and shares are approximate.", "A shell's centre is the mean energy of the middle 80% of its filled states, over all its element's atoms, and its marks are the means around their 10% and 90% points. Its count includes its share of the bonds, so a formally empty shell has one too.", "Energies are from the Fermi level, and states are counted down to −12 eV, or −17 for Y 4d, Te 5s and Te 5p. A shell may have gaps between its marks, so its centre is a mean and needn't be a level. Weight in a distant band can pull a mark far out, and the centre too.", "Densities of states are of both spins, and are converged to about 5%, except beside narrow peaks and in dips. Those at the Fermi level are averaged over about 0.1 eV, so beside a steep edge they take in its tail.", "The rest of the states lies in shells that aren't named, such as most elements' outer s, or in no orbital, as between the atoms. Most metals' empty p shells aren't projected on, so their neighbours' counts and shares take in part of that weight.", "The d shell of Y is wide enough to take in part of the neighbours' states, so its weight in the filled states and at the Fermi level can be too high.", "These states are calculated without spin–orbit coupling, which would split Au 5d and Te 5p."], "caution": "The crystal's structure or ground state is in some doubt; see the notes after the results.", "values": {"filled_shells": {"Y 4d": {"electrons_per_atom": 2.1, "centre_eV": -1.87, "lower_mark_eV": -5.5, "upper_mark_eV": -0.2}, "Au 5d": {"electrons_per_atom": 9.5, "centre_eV": -5.23, "lower_mark_eV": -5.5, "upper_mark_eV": -4.9}, "Te 5s": {"electrons_per_atom": 1.6, "centre_eV": -12.54, "lower_mark_eV": -12.8, "upper_mark_eV": -11.5}, "Te 5p": {"electrons_per_atom": 4.5, "centre_eV": -4.27, "lower_mark_eV": -5.4, "upper_mark_eV": -2.6}}, "states_at_the_fermi_level_per_eV_per_atom": 0.66, "mean_states_per_eV_per_atom_in_ranges_from_the_fermi_level": {"−1.5 to 0 eV": 0.73, "−0.3 to 0 eV": 0.68, "0 to 0.3 eV": 0.77, "0 to 1.5 eV": 0.88}, "shares_at_the_fermi_level_percent": {"Y 4d": 83, "Au 5d": 2, "Te 5p": 1, "the rest": 13}, "states_at_the_fermi_level_per_eV_per_atom_of_its_element": {"Y 4d": 0.86, "Au 5d": 0.076, "Te 5s": 0.01, "Te 5p": 0.045}}, "structure": {"cell": {"a": 4.055, "b": 15.597, "c": 9.822}, "sites": [["Y", "2a", 0, 0, 0], ["Y", "4d", 0, 0.1252, 0.4125], ["Y", "4d", 0, 0.3153, 0.6195], ["Y", "4d", 0, 0.3588, 0.2611], ["Au", "4d", 0, 0.2383, 0.9223], ["Te", "2a", 0, 0, 0.6627], ["Te", "2b", 0, 0.5, 0.7568]], "relaxed_in": "r²SCAN", "starting_structure": "a calculated one from the Materials Cloud three-dimensional crystals database, as copied in the data set Massive Atomic Diversity"}, "ground_state": {"method": "r²SCAN", "program": "our DFT code", "energy_above_hull_meV_per_atom": 0, "magnetic_order": "ferromagnetic"}, "notes_on_the_results": {"notes": ["Within 1.5 eV of the Fermi level the density of states, per eV and atom and averaged over about 0.1 eV, is highest (1.12) at +0.70 eV. Within 1.5 eV of the Fermi level it is lowest (0.50) at −1.40 eV.", "The remaining notes are on the crystal's structure and ground state.", "Learned potentials relaxed some other structures of this formula and put them higher, and DFT didn't calculate them, so one may still be lower.", "DFT often gives a metal weak moments that the real one lacks, so this one's may not be real."]}, "run_times": {"this_property": ["Our DFT code, r²SCAN single point with density of states, with its SCF unconverged (11 atoms, 10×10×10 k-mesh, 18×18×18 k-mesh for the density of states, spin-polarised): 16 min on 16 vCPUs (AMD EPYC).", "Our DFT code, r²SCAN single point with density of states (11 atoms, 10×10×10 k-mesh, 18×18×18 k-mesh for the density of states, spin-polarised): 13 min on 32 vCPUs (AMD EPYC).", "Our DFT code, r²SCAN single point with density of states (11 atoms, 14×14×14 k-mesh, 18×18×18 k-mesh for the density of states, spin-polarised): 12 min on 16 vCPUs (AMD EPYC).", "Together these used 14 vCPU-hours."]}}